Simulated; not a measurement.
{"formula": "CaAu2SnS4", "space_group": "I222", "property": "Seebeck coefficient against doping and temperature", "of": {"carriers": "holes"}, "method": {"name": "Boltzmann equation at a constant relaxation time, on r²SCAN's bands with spin–orbit coupling and without rVV10", "program": "The DFT code and BoltzTraP2 26.3.1", "known_error": "In our only tests with gaps over 1 eV in r²SCAN, on three oxides and TiCoSb, whose gaps reach 2.2 eV, it fell short of all 14 measured coefficients, typically by a third."}, "notes": ["BoltzTraP2 interpolated the bands from 188 k-points that symmetry leaves distinct, and misses further points near the edges by about 1 meV.", "Each mass is that of one parabolic band with as many holes and the same conductivity or Seebeck coefficient.", "The values without an axis are for grains of all orientations side by side.", "While one sign of carrier conducts, the coefficient depends on how the relaxation time changes with energy, and not on its length. The second set of values has scattering in proportion to the density of states, which in doped crystals missed measurements by more, nearly always falling short, and sometimes had the wrong sign.", "The highest power factor is sought among the dopings of 10¹⁷ to 10²¹ per cm³ that give the coefficient the carriers' own sign, and leave the Fermi level within 0.5 eV of the gap.", "Doping only moves the Fermi level in the static crystal's bands, which is crude at 10²¹ per cm³. Phonon drag and polarons are left out, and whether the crystal can be so doped or so heated isn't calculated.", "The remaining notes are on the crystal's structure and ground state.", "The gap in r²SCAN+rVV10 is typically 20 to 30% too narrow, by our tests."], "structure": {"cell": {"a": 6.436, "b": 7.096, "c": 8.528}, "sites": [["Ca", "2a", 0, 0, 0], ["Au", "4h", 0.5, 0.2819, 0], ["Sn", "2d", 0, 0.5, 0], ["S", "8k", 0.2091, 0.2891, 0.8404]], "relaxed_in": "r²SCAN+rVV10", "starting_structure": "a calculated one from the Alexandria database"}, "values": {"net_doping_per_cm3": [1e+18, 1e+19, 1e+20, 1e+21], "seebeck_coefficient_microvolt_per_K": {"300 K": [463, 268, 100, 28], "600 K": [551, 354, 168, 54], "900 K": [605, 408, 217, 77]}, "seebeck_coefficient_with_scattering_by_density_of_states_microvolt_per_K": {"300 K": [415, 223, 68, -24], "600 K": [500, 304, 122, -13], "900 K": [547, 350, 159, 2]}, "seebeck_coefficient_by_axis_microvolt_per_K": {"a": {"300 K": [474, 279, 110, 30], "600 K": [566, 369, 182, 61], "900 K": [620, 424, 232, 89]}, "b": {"300 K": [461, 266, 98, 34], "600 K": [549, 352, 167, 62], "900 K": [606, 409, 219, 84]}, "c": {"300 K": [461, 266, 99, 19], "600 K": [548, 351, 165, 40], "900 K": [599, 401, 210, 61]}}, "conductivity_over_relaxation_time_1e18_per_ohm_m_s": {"300 K": [0.041, 0.41, 3.9, 26], "600 K": [0.038, 0.38, 3.7, 25], "900 K": [0.035, 0.35, 3.3, 23]}, "conductivity_over_relaxation_time_by_axis_1e18_per_ohm_m_s": {"a": {"300 K": [0.014, 0.14, 1.5, 12], "600 K": [0.014, 0.14, 1.5, 12], "900 K": [0.014, 0.14, 1.4, 11]}, "b": {"300 K": [0.059, 0.59, 5.6, 38], "600 K": [0.055, 0.55, 5.2, 37], "900 K": [0.05, 0.5, 4.8, 35]}, "c": {"300 K": [0.049, 0.49, 4.6, 28], "600 K": [0.045, 0.45, 4.3, 26], "900 K": [0.04, 0.4, 3.8, 23]}}, "undoped_seebeck_coefficient_microvolt_per_K": {"900 K": -110}, "undoped_seebeck_coefficient_with_scattering_by_density_of_states_microvolt_per_K": {"900 K": -348}, "undoped_seebeck_coefficient_by_axis_microvolt_per_K": {"a": {"900 K": -556}, "b": {"900 K": -49}, "c": {"900 K": 317}}, "undoped_conductivity_over_relaxation_time_1e18_per_ohm_m_s": {"900 K": 0.0011}, "undoped_conductivity_over_relaxation_time_by_axis_1e18_per_ohm_m_s": {"a": {"900 K": 0.001}, "b": {"900 K": 0.0015}, "c": {"900 K": 0.00087}}, "undoped_carriers_of_each_sign_per_cm3": {"900 K": 1.4e+16}, "fermi_level_below_the_valence_band_top_eV": {"300 K": [-0.07, -0.01, 0.09, 0.38], "600 K": [-0.21, -0.08, 0.06, 0.36], "900 K": [-0.36, -0.18, 0.02, 0.34]}, "conductivity_mass_in_electron_masses": {"300 K": [0.69, 0.7, 0.73, 1.1], "600 K": [0.74, 0.74, 0.77, 1.1], "900 K": [0.81, 0.81, 0.85, 1.2]}, "seebeck_mass_in_electron_masses": {"300 K": [0.79, 0.79, 0.78, 0.94], "600 K": [0.78, 0.78, 0.78, 0.92], "900 K": [0.79, 0.79, 0.8, 0.88]}, "highest_power_factor_over_relaxation_time_1e10_W_per_m_K2_s": {"300 K": 4.1, "600 K": 11, "900 K": 18}, "doping_at_that_power_factor_per_cm3": {"300 K": 5e+19, "600 K": 1e+20, "900 K": 3e+20}, "seebeck_coefficient_at_that_power_factor_microvolt_per_K": {"300 K": 139, "600 K": 144, "900 K": 150}, "gap_of_these_bands_eV": 1.34}, "ground_state": {"method": "r²SCAN+rVV10", "program": "dft", "energy_above_hull_meV_per_atom": 90, "magnetic_order": "none"}, "notes_on_the_results": {"notes": ["The bands have a gap of 1.34 eV, against a gap of 1.41 eV without spin–orbit coupling.", "Within 0.3 eV of their top, the valence bands have maxima at the zone-boundary point k = (0, 0, 1) (one valley). Here k is in the reciprocal axes of the conventional cell. Valleys with a barrier of under 15 meV between them count as one.", "The undoped values hang on the gap, and the coefficient above all on the assumption that electrons and holes have the same relaxation time. At 900 K they hold only for a perfect crystal, since a real one's defects can outnumber so few carriers. At 300 and 600 K the gap is too wide for the sums to give them."]}, "run_times": {"this_property": ["r²SCAN single point, 2 runs (8 atoms): 10 s (48 k-points) and 19 s (192 k-points) on 4 vCPUs (AMD EPYC).", "r²SCAN single point with band energies, 2 runs (8 atoms, 48 k-points): 9 s (bands at 8 k-points) and 25 s (bands at 70 k-points) on 4 vCPUs (AMD EPYC).", "r²SCAN+SOC single point with band energies, 3 runs (8 atoms, 48 k-points): from 8 s (bands at 38 k-points) to 30 s (bands at 87 k-points) on 16 vCPUs (AMD EPYC), summing to 53 s.", "BoltzTraP2, band interpolation and Boltzmann transport (8 atoms, 10 bands, 188 irreducible k-points): 5 s on 4 vCPUs (Intel Xeon).", "BoltzTraP2, band interpolation and search for valleys (8 atoms, 10 bands, 188 irreducible k-points): 2 s on 4 vCPUs (Intel Xeon).", "Together these used 19 vCPU-minutes."]}}